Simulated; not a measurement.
{"formula": "Ba2PtAuZn6", "space_group": "Fm-3m", "property": "electric field gradients and quadrupole couplings", "method": {"name": "r²SCAN", "program": "dft", "known_error": "In our tests on 74 crystals, none a known magnet or with a U, 83 quadrupole couplings lay typically 10% from the measured ones, but small ones can be far off, and in four salts with nearly degenerate d orbitals Fe's Mössbauer splittings were mostly 1.6 to 3 times too large."}, "notes": ["The gradients are for atoms at rest. Vzz is the tensor's principal value of largest size. A coupling is the size of eQVzz/h, for the isotope's tabulated quadrupole moment Q (Stone, IAEA, INDC(NDS)-0833, 2021).", "Spin–orbit coupling is left out, which can move the gradients at and beside Pt and Au. In our tests it moved some heavy elements' by next to nothing, and Bi's in Bi₂Se₃ by over half.", "The gradients are those of the magnetic state, whose order, uneven filling of the orbitals or slight distortion can give a site a gradient or an asymmetry that the structure's symmetry forbids. Where it makes a site's atoms differ, the largest is given. An NQR line leaves out the hyperfine field of that order, which would split it."], "caution": "The crystal's structure or ground state is in some doubt; see the notes after the results.", "values": {"sites": {"Ba": {"Vzz_1e21_V_per_m2": 0.0}, "Pt": {"Vzz_1e21_V_per_m2": 0.0}, "Au": {"Vzz_1e21_V_per_m2": 0.0}, "Zn": {"Vzz_1e21_V_per_m2": -13.9, "asymmetry": 0.0, "Vzz_axis": "along ⟨100⟩ (along its bonds to Au and Pt)", "isotope": "67Zn", "quadrupole_coupling_size_MHz": 41.0, "highest_NQR_line_MHz": 12.3}}}, "structure": {"cell": {"a": 9.839}, "sites": [["Ba", "8c", 0.25, 0.25, 0.25], ["Pt", "4a", 0, 0, 0], ["Au", "4b", 0.5, 0.5, 0.5], ["Zn", "24e", 0.2472, 0, 0]], "relaxed_in": "r²SCAN", "starting_structure": "a calculated one from the Alexandria database"}, "ground_state": {"method": "r²SCAN", "program": "dft", "energy_above_hull_meV_per_atom": 94, "magnetic_order": "ferromagnetic", "kind_of_order_is_decided_in_this_method": false}, "notes_on_the_results": {"notes": ["Among the atoms of Zn, Vzz lies along 3 different directions.", "The remaining notes are on the crystal's structure and ground state.", "The magnetic order is undecided, since the lowest states are too close to rank with confidence. DFT often gives a metal weak moments that the real one lacks, so this one's may not be real."]}, "run_times": {"this_property": ["r²SCAN single point with electric field gradients, 2 runs (10 atoms, spin-polarised): 21 s (12×12×12 k-mesh) and 28 s (9×9×9 k-mesh) on 16 vCPUs."]}}